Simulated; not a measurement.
{"formula": "Nd2NCl3", "space_group": "Pbcn", "property": "band gap under pressure", "method": {"name": "r²SCAN, from cells of slightly less and more volume with the shape and atoms relaxed, at 0 K", "program": "our DFT code", "known_error": "In our tests of r²SCAN on nine mostly stiff crystals without moments, the gap's dE/d ln V was on average 1.0 eV from the measured one and its dE/dP 7 meV per GPa, though a soft crystal's error per GPa can be many times that; none of those tests used our PAW files with 4f in the core."}, "notes": ["With 4f held in the core, the band edges are those of the other electrons, and the real crystal may have a 4f level between them.", "The remaining notes are on the crystal's structure and ground state.", "Nd is calculated as trivalent, with its 4f electrons held in the core, so their moment and levels are left out. Its PAW file is pslibrary's, regenerated with an added f projector that was set by agreement with VASP.", "The gap in r²SCAN is usually too narrow, but the 4f levels that are left out, above all Pr's and Tb's, can really lie inside a wide gap, and make the real one narrower still."], "caution": "Some of these results are doubtful; see the notes after them.", "values": {"gap_slope_with_pressure_meV_per_GPa": 9.9, "gap_slope_with_log_volume_eV": -0.54, "least_direct_gap_slope_with_log_volume_eV": -0.51, "hydrostatic_bulk_modulus_GPa": 54.8}, "structure": {"cell": {"a": 13.475, "b": 6.88, "c": 6.273}, "sites": [["Nd", "8d", 0.0921, 0.1759, 0.0058], ["N", "4c", 0, 0.9925, 0.25], ["Cl", "4c", 0, 0.5017, 0.25], ["Cl", "8d", 0.2173, 0.1418, 0.3991]], "relaxed_in": "r²SCAN", "starting_structure": "a calculated one from the Materials Project"}, "ground_state": {"method": "r²SCAN", "program": "our DFT code", "energy_above_hull_meV_per_atom": 0, "band_gap_eV": 3.76, "magnetic_order_without_4f_moments": "none"}, "notes_on_the_results": {"notes": ["With 2% less and more volume (steps of 0.02 in ln V), and the shape and atoms relaxed, the pressure changes by +1.08 and −1.11 GPa, which is a bulk modulus of 54.8 GPa. Each 1% of volume changes a by 0.27%, b by 0.38% and c by 0.35%.", "The r²SCAN gap changes by +10 meV when squeezed and by −11 meV when stretched, so dE/d ln V is −0.54 eV and dE/dP is 9.9 meV per GPa.", "The least direct gap changes by +10 meV when squeezed and by −10 meV when stretched, so its dE/d ln V is −0.51 eV and its dE/dP is 9.3 meV per GPa.", "A slope of under 1 eV in the volume is within the method's error, so even its sign is unsure.", "The remaining notes are on the crystal's structure and ground state.", "Learned potentials relaxed some other structures of this formula and put them higher, and DFT didn't calculate them, so one may still be lower."]}, "run_times": {"this_property": ["Our DFT code, r²SCAN relaxation in a fixed cell, 8 runs (24 atoms, 64 k-points): from 28 s (4 steps) to 41 s (5 steps) on 16 vCPUs (AMD EPYC), summing to 4.5 min.", "Our DFT code, r²SCAN single point with band energies, 3 runs (24 atoms, 18 k-points): from 11 s (bands at 34 k-points) to 13 s (bands at 29 k-points) on 16 vCPUs (AMD EPYC), summing to 37 s.", "Together these used 82 vCPU-minutes."]}}